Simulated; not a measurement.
{"formula": "C16H14ClNO", "space_group": "P2_1", "property": "band gap", "method": {"name": "HSE06, without phonons or spin–orbit coupling, but for the values that name the coupling", "program": "dft", "known_error": "In our tests on crystals of molecules or rare-gas atoms, HSE06's gap was 2 to 4.6 eV narrower than our G₀W₀'s and 3.8 narrower than one measured band gap, though 0.3 above one edge of absorption."}, "notes": ["HSE06's band edges were sought on its k-mesh, at points where the ground state's bands lie at or near their edges, and where its own levels pointed to a narrower gap. So a place that symmetry doesn't fix is usually taken from those bands, and is only rough.", "Coordinates of k are in the reciprocal axes of the conventional cell."], "values": {"band_gap_eV": 5.01, "gap_type": "indirect", "valence_top_at": "zone-boundary point k = (0.5, 0, −0.5)", "conduction_bottom_at": "near k = (0, 0.39, 0.06)", "least_direct_gap_eV": 5.06, "least_direct_gap_at": "zone-boundary point k = (0, 0, 0.5)", "band_gap_with_spin_orbit_eV": 5.01}, "structure": {"cell": {"a": 8.823, "b": 7.358, "c": 9.788, "beta": 100.88}, "sites": [["C", "2a", 0.0251, 0, 0.2781], ["C", "2a", 0.0348, 0.6902, 0.6861], ["C", "2a", 0.0359, 0.484, 0.8785], ["C", "2a", 0.0941, 0.3271, 0.3482], ["C", "2a", 0.1091, 0.4721, 0.2601], ["C", "2a", 0.1839, 0.3747, 0.9163], ["C", "2a", 0.2063, 0.3109, 0.4689], ["C", "2a", 0.2314, 0.5933, 0.2901], ["C", "2a", 0.2919, 0.6537, 0.8213], ["C", "2a", 0.3153, 0.4773, 0.8746], ["C", "2a", 0.3267, 0.4342, 0.5033], ["C", "2a", 0.3397, 0.5759, 0.4124], ["C", "2a", 0.4099, 0.7495, 0.7774], ["C", "2a", 0.4178, -0.0005, 0.151], ["C", "2a", 0.4448, 0.1717, 0.2097], ["C", "2a", 0.4627, 0.4024, 0.889], ["H", "2a", 0.0183, 0.3916, 0.664], ["H", "2a", 0.0228, 0.4878, 0.1664], ["H", "2a", 0.0507, 0.9376, 0.0634], ["H", "2a", 0.0978, 0.6811, 0.6001], ["H", "2a", 0.1508, 0.9955, 0.3029], ["H", "2a", 0.1709, 0.2416, 0.8655], ["H", "2a", 0.2084, 0.3493, 0.0284], ["H", "2a", 0.2416, 0.7006, 0.2168], ["H", "2a", 0.303, 0.9416, 0.1347], ["H", "2a", 0.3524, 0.2473, 0.2422], ["H", "2a", 0.3884, 0.8859, 0.7367], ["H", "2a", 0.4083, 0.4193, 0.6002], ["H", "2a", 0.4344, 0.6713, 0.4382], ["H", "2a", 0.4832, 0.2665, 0.9318], ["O", "2a", 0.0726, 0.6702, 0.9216], ["N", "2a", 0.1449, 0.7424, 0.813], ["Cl", "2a", 0.1975, 0.1294, 0.5821]], "relaxed_in": "r²SCAN+rVV10", "starting_structure": "a measured one from the Crystallography Open Database"}, "ground_state": {"method": "r²SCAN+rVV10", "program": "dft", "energy_above_hull_meV_per_atom": 270, "band_gap_eV": 4.09, "magnetic_order": "none"}, "notes_on_the_results": {"notes": ["Spin–orbit coupling doesn't change the gap in r²SCAN on this structure, and so is taken not to change HSE06's."]}, "run_times": {"this_property": ["HSE06 single point with band energies (66 atoms, 12 k-points, bands at 10 k-points): 78 s on 16 vCPUs (Intel Xeon).", "r²SCAN single point, 2 runs (66 atoms): 10 s (18 k-points) and 17 s (60 k-points) on 16 vCPUs (AMD EPYC).", "r²SCAN single point with band energies, 2 runs (66 atoms, 18 k-points): 28 s (bands at 70 k-points) and 43 s (bands at 46 k-points) on 16 vCPUs.", "r²SCAN+SOC single point with band energies (66 atoms, 18 k-points, with a search for the band edges over many further k-points): 3.3 min on 16 vCPUs (Intel Xeon).", "Together these used 99 vCPU-minutes.", "Of these, the runs added for a study of the band edges with spin–orbit coupling (methods run: r²SCAN, r²SCAN+SOC) used 79 vCPU-minutes.", "A calculation may also rest on runs that weren't added for it."]}}